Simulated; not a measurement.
{"formula": "CsTl2CaCl5", "space_group": "Immm", "property": "refractive index and optical absorption", "method": {"name": "r²SCAN with spin–orbit coupling, by independent particles, with the shift that would give HSE06's gap without the coupling, and without excitons, local fields or phonons", "program": "dft", "known_error": "In our tests it missed 15 measured gaps of compounds of Tl, Pb or Bi by 0.4 eV on average, mostly too low, and eight refractive indices were 4% too high."}, "notes": ["Each transition is smeared by 0.1 eV, which limits how well an onset is placed.", "In our tests on five halides of Tl or Pb, HSE06's gap with the coupling was 0.4 to 1.0 eV narrower than the measured one.", "The remaining notes are on the crystal's structure and ground state.", "Without spin–orbit coupling, the gap in r²SCAN+rVV10 of a halide of Tl or Pb is typically about 10% too narrow.", "With spin–orbit coupling a gap in r²SCAN+rVV10 is usually too narrow, so it needn't be nearer the real one than the gap without."], "values": {"refractive_index_at_long_wavelengths": 1.81, "electronic_permittivity": 3.29, "refractive_index_at_589_nm": 1.86, "refractive_index_at_589_nm_by_polarisation": {"along a": 1.84, "along b": 1.84, "along c": 1.9}, "birefringence_at_long_wavelengths": 0.054, "birefringence_at_589_nm": 0.061, "abbe_number": 25, "onset_of_direct_absorption_at_1_per_μm_eV": 4.62, "onset_above_band_gap_eV": 0.03, "onset_of_direct_absorption_at_10_per_μm_eV": 4.98, "direct_absorption_at_589_nm_per_μm": 0, "efficiency_of_an_ideal_solar_cell_0.5_μm_thick_by_direct_absorption_percent": 0.0}, "structure": {"cell": {"a": 5.203, "b": 7.499, "c": 15.221}, "sites": [["Cs", "2a", 0, 0, 0], ["Tl", "4j", 0.5, 0, 0.2901], ["Ca", "2c", 0.5, 0.5, 0], ["Cl", "2d", 0.5, 0, 0.5], ["Cl", "8l", 0, 0.2482, 0.3704]], "relaxed_in": "r²SCAN+rVV10", "starting_structure": "a calculated one from the Alexandria database"}, "ground_state": {"method": "r²SCAN+rVV10", "program": "dft", "energy_above_hull_meV_per_atom": 55, "magnetic_order": "none"}, "notes_on_the_results": {"notes": ["Every transition is moved up by 0.52 eV, which without the coupling would make the least direct gap 4.98 eV, as in HSE06. The coupling narrows r²SCAN's least direct gap by 0.39 eV, to 4.07 eV, which the shift makes 4.59 eV. It narrows r²SCAN's band gap by 0.39 eV, and the same change turns the 4.98 eV in HSE06 into 4.59 eV.", "Some polarisation reaches 1 per μm at 4.59 eV, and at 4.80 eV all of them do, a spread of 0.21 eV. By axis, it is first reached at 4.80 eV along a, 4.73 eV along b and 4.59 eV along c.", "Up to 12 eV, the mean ε₂, smoothed by 0.1 eV, has peaks of 2.5 at 5.3 eV, 4.2 at 6.3 eV, 4.5 at 7.5 eV and 2.9 at 10.2 eV.", "Without the coupling, by the same functional and shift, absorption would reach 1 per μm at 5.02 eV, which is 0.04 eV above its band gap of 4.98 eV; the spread between polarisations would be 0.31 eV; the index at 589 nm would be 1.84; the Abbe number would be 27.8; a film's efficiency would be 0.0%."]}, "run_times": {"this_property": ["r²SCAN single point, 2 runs (9 atoms): 12 s (45 k-points) and 16 s (135 k-points) on 4 vCPUs (Intel Xeon).", "r²SCAN single point with band energies, 2 runs (9 atoms, 45 k-points): 9 s (bands at 4 k-points) and 24 s (bands at 61 k-points) on 4 vCPUs (Intel Xeon).", "HSE06 single point with band energies (9 atoms, 16 k-points, bands at 6 k-points): 6 s on 16 vCPUs (AMD EPYC).", "r²SCAN+SOC single point with band energies (9 atoms, 45 k-points, with a search for the band edges over many further k-points): 16 s on 16 vCPUs (Intel Xeon).", "r²SCAN+SOC single point with independent-particle optics (9 atoms, 135 k-points, 3,645-point k-mesh for the optics, 194 bands): 6.4 min on 16 vCPUs (AMD EPYC).", "r²SCAN single point with independent-particle optics (9 atoms, 135 k-points, 3,645-point k-mesh for the optics, 97 bands): 33 s on 16 vCPUs (AMD EPYC).", "r²SCAN single point with independent-particle optics (9 atoms, 72 k-points, 36-point k-mesh for the optics, 97 bands, k·p interpolation between the k-points): 65 s on 4 vCPUs (Intel Xeon).", "Together these used 2.1 vCPU-hours."]}}